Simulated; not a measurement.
{"formula": "Sc6MgSb2", "space_group": "P-62m", "property": "optical response and colour of a metal", "method": {"name": "r²SCAN", "program": "dft", "known_error": "In our tests on 21 metals, its reflectance near 633 nm missed the measured one by 4 percentage points in the median, but by 19 to 28 in copper, TiN and AuAl₂, and in an earlier test by 38 in VN."}, "notes": ["The spectrum is that of independent particles, without local fields or spin–orbit coupling. The free electrons' damping isn't calculated, but taken as 0.1 eV. The transitions between bands are smeared by 0.1 eV, and their lifetimes, which would smooth peaks and dips, are left out.", "A reflectance is a flat surface's at normal incidence, and the colour is that of its mirror reflection in daylight. They and ε are means over polarisations. The film is free-standing and has that mean ε, and the sunlight is AM1.5G. The sphere is far smaller than the wavelength, and a value for a range is a mean over photon energy. The dip is the lowest clear local minimum from 390 to 750 nm, and its place is only rough.", "The lowest plasmon is taken as the first energy at which ε₁ rises through zero with an ε₂ under 2, or under 5 if that zero is sharp. The strongest peak of energy loss can lie far higher. Over 8 eV ε₁ often grazes zero, so the plasmon can be many eV wide, and another zero could have counted. Its energy hasn't been tested against measurement."], "values": {"unscreened_plasma_energy_of_free_electrons_eV": 1.99, "least_unscreened_plasma_energy_over_polarisations_eV": 1.48, "polarisation_of_plasmon_and_onset": "along c", "lowest_plasmon_eV": 14.25, "interband_onset_eV": null, "reflectance_percent": {"450 nm": 39, "550 nm": 41, "633 nm": 44, "650 nm": 46}, "permittivity_at_633_nm": {"ε1": 0.53, "ε2": 12}, "dip_in_reflectance": {"wavelength_nm": 480, "reflectance_percent": 37}, "interband_ε2": {"0.5 eV": 61, "0.75 eV": 27, "1 eV": 19, "1.25 eV": 18, "1.5 eV": 21, "2 eV": 12, "3 eV": 11, "5 eV": 9.2}, "colour_CIELAB": {"L*": 70, "a*": 3, "b*": 2, "C*": 4}, "sunlight_absorbed_by_an_opaque_piece_percent": 52, "daylight_through_a_10_nm_film_percent": 38, "width_of_hyperbolic_range_eV": 0.0, "absorption_of_a_small_sphere_in_water_um2_per_um3": {"400 to 700 nm": 19, "700 to 1350 nm": 6.9}, "mean_interband_ε2_from_800_to_2500_nm": 26}, "structure": {"cell": {"a": 7.881, "c": 3.958}, "sites": [["Sc", "3f", 0.3983, 0, 0], ["Sc", "3g", 0.7315, 0, 0.5], ["Mg", "1a", 0, 0, 0], ["Sb", "2d", "1/3", "2/3", 0.5]], "relaxed_in": "r²SCAN", "starting_structure": "a calculated one from the Alexandria database"}, "ground_state": {"method": "r²SCAN", "program": "dft", "energy_above_hull_meV_per_atom": 102, "magnetic_order": "none"}, "notes_on_the_results": {"notes": ["The free electrons' plasma energy is 1.99 eV (1.5 across c and 2.7 along c). The plasmon is given for light polarised along c, where the crystal conducts best. That polarisation's ε₁ first rises through zero at 1.10 eV, but with an ε₂ of 14 that is too damped to count as a plasmon. The lowest zero that is sharp, or has little loss, is the plasmon at 14.25 eV.", "Up to 8 eV, the mean ε₂ of the transitions between bands has a local peak of 10 at 5.1 eV. For light polarised along c, the ε₂ of the transitions between bands is already over 1 at 0.3 eV, the lowest energy that is looked at, so no onset is given. A clear window, in which it stays under 1 just above the plasmon, is looked for only where the plasmon lies under 5 eV.", "At 633 nm, by axis, ε is −0.33 + 12i across c and 2.3 + 11i along c. Depending on the polarisation, it reflects 46% across c and 40% along c, a contrast of 6 points.", "The absorption of a small sphere of it in water has no strong, clear peak between 0.5 and 5 eV, but rises to 44 μm² per μm³ by 5 eV. The sphere's plasmon needs ε₁ near −3.5 and a small ε₂.", "From 3.92 eV to 4.32 eV, ε₁ is negative for one polarisation and positive for another, and that is the widest of several such stretches. But to count as hyperbolic it has to be larger in size than ε₂ in both, and no such range is 0.05 eV wide. Within that stretch it comes nearest at 4.04 eV, where ε is −0.80 + 9.4i across c and 1.4 + 6.2i along c."]}, "run_times": {"this_property": ["r²SCAN single point with independent-particle optics (9 atoms, 396 k-points, 145 bands, k·p interpolation between the k-points): 2.3 min on 4 vCPUs (Intel Xeon)."]}}